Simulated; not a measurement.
{"formula": "Cu3TeS4", "space_group": "Pmn2_1", "property": "band gap", "method": {"name": "HSE06, without phonons or spin–orbit coupling", "program": "dft", "known_error": "In our tests HSE06 closed several narrow gaps, of up to 0.3 eV, and an optical one of 0.75 eV. A zero can also be false where the real crystal has a lower symmetry."}, "notes": ["The calculation keeps the crystal's symmetry, so it could miss a gap that needs orbitals or charges to order, or atoms to pair."], "values": {"band_gap_eV": 0.0, "band_gap_with_spin_orbit_eV": null}, "structure": {"cell": {"a": 7.532, "b": 6.486, "c": 6.48}, "sites": [["Cu", "2a", 0, 0.1762, 0], ["Cu", "4b", 0.2494, 0.6688, 0.0035], ["Te", "2a", 0, 0.8304, 0.5068], ["S", "2a", 0, 0.1942, 0.6497], ["S", "2a", 0, 0.841, 0.0829], ["S", "4b", 0.2269, 0.3516, 0.1549]], "relaxed_in": "r²SCAN", "starting_structure": "a calculated one from the Alexandria database"}, "ground_state": {"method": "r²SCAN", "program": "dft", "energy_above_hull_meV_per_atom": 75, "band_gap_eV": 0.0, "band_gap_with_spin_orbit_eV": 0.0, "magnetic_order": "none"}, "notes_on_the_results": {"notes": ["HSE06 with spin–orbit coupling wasn't run, since so plain a metal would have no gap with it either."]}, "run_times": {"this_property": ["HSE06 single point with band energies (16 atoms, 54 k-points, bands at 10 k-points): 1.8 min on 16 vCPUs (Intel Xeon).", "HSE06 single point (16 atoms, 54 k-points): 52 s on 16 vCPUs (Intel Xeon).", "Together these used 43 vCPU-minutes."]}}